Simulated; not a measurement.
{"formula": "Sr2TbAlSe5", "space_group": "Cmc2_1", "property": "point defect", "of": {"defect": "Tb vacancy"}, "method": {"name": "r²SCAN+rVV10 supercell at one k-point, searched from several starting structures in PBEsol, corrected for its size, and set against HSE06's band edges", "program": "VASP 6.6.1, with our DFT code for the band edges and the permittivity, and pydefect 0.10.1 for the correction", "known_error": "This sort of defect wasn't checked systematically, but donors' levels deeper than 0.1 eV were 0.4 eV from measured ones on average, and anion vacancies' 0.6 eV, and localised holes were up to 0.8 eV too deep; formation energies were 0.5 eV off for Schottky and Frenkel pairs, nearly all in halides, and a like calculation of neutral oxygen vacancies was 0.8 eV off."}, "notes": ["Charges from +3 to −3 were calculated, in a supercell of 54 atoms whose images lie 11.0 Å apart. There, at one mean-value k-point, away from Γ, VASP relaxed 54 defect structures with PBEsol, and then, with r²SCAN+rVV10, the best at each charge that the defect held. A relaxation stops, often at its first step in the second functional, once it is predicted to gain under 4 meV more in the first or 8 meV in the second, and that gain is counted. One that runs out of steps may have up to 50 meV left. The size correction (after Kumagai and Oba) uses a static permittivity of 12.5 to 13.1 by axis.", "The remaining notes are on the crystal's structure and ground state.", "Tb is calculated as trivalent, with its 4f electrons held in the core, so their moment and levels are left out. Its PAW file is pslibrary's, regenerated with an added f projector that was set by agreement with VASP.", "The gap in r²SCAN+rVV10 is usually too narrow, but the 4f levels that are left out, above all Pr's and Tb's, can really lie inside a wide gap, and make the real one narrower still."], "caution": "Some of these results are doubtful; see the notes after them.", "values": {"host_band_gap_eV": 2.46, "stable_charges": [3, 2, 1, -2, -3], "further_charges_may_be_stable": true, "transition_levels": [{"charges": "+3/+2", "above_valence_band_eV": 0.23, "below_conduction_band_eV": 2.23}, {"charges": "+2/+1", "above_valence_band_eV": 0.23, "below_conduction_band_eV": 2.23}, {"charges": "+1/-2", "above_valence_band_eV": 0.94, "below_conduction_band_eV": 1.52}, {"charges": "-2/-3", "above_valence_band_eV": 1.47, "below_conduction_band_eV": 0.99, "kind": "hole localised at the defect"}], "formation_energy_with_fermi_level_at_valence_band_top_eV": {"+3": 0.98, "+2": 1.21, "+1": 1.43, "-1": 3.32, "-2": 4.25, "-3": 5.73}, "formation_energy_with_fermi_level_in_mid_gap_eV": 1.79, "growth_for_these_energies": {"favours_the_defect": "most", "chemical_potentials_from_elements_at_0_K_eV": {"Tb": -5.4}, "in_equilibrium_with": ["the phases into which the crystal would decompose, in its place", "solid SrSe from the Materials Project", "solid SrTb₂Se₄ from the Materials Project", "solid Tb₈Se₁₅ from the Materials Project"]}, "opposite_growth": {"chemical_potentials_from_elements_at_0_K_eV": {"Tb": -2.85}, "in_equilibrium_with": ["the phases into which the crystal would decompose, in its place", "elemental Al", "solid SrAl₂Se₄ from the Materials Project", "solid SrTb₂Se₄ from the Materials Project"], "adds_to_formation_energy_eV": 2.56}, "unpaired_electrons_outside_4f_shells": {"+3": 0, "+2": 1, "+1": 0, "-2": 1, "-3": 0}, "capture_of_a_carrier": {"charge_before": -2, "captures": "electron", "zero_phonon_line_eV": 0.99, "relaxation_energy_eV": 0.63, "mean_phonon_energy_meV": 18, "huang_rhys_factor": 35.5, "classical_barrier_to_nonradiative_capture_eV": 0.05, "emission_peak_if_radiative_eV": null, "emission_width_at_300_K_eV": null}}, "structure": {"cell": {"a": 4.088, "b": 18.367, "c": 12.823}, "sites": [["Sr", "4a", 0, 0.1168, 0], ["Sr", "4a", 0, 0.1248, 0.3561], ["Tb", "4a", 0, 0.2064, 0.655], ["Al", "4a", 0, 0.4425, 0.2549], ["Se", "4a", 0, 0.0423, 0.6505], ["Se", "4a", 0, 0.2941, 0.0053], ["Se", "4a", 0, 0.3166, 0.3137], ["Se", "4a", 0, 0.356, 0.6761], ["Se", "4a", 0, 0.4975, 0.9148]], "relaxed_in": "r²SCAN+rVV10", "starting_structure": "a calculated one from the Alexandria database"}, "ground_state": {"method": "r²SCAN+rVV10", "program": "our DFT code", "energy_above_hull_meV_per_atom": 8, "magnetic_order_without_4f_moments": "none"}, "notes_on_the_results": {"notes": ["Aligned by the mean electrostatic potential, HSE06's valence-band top lies 0.30 eV below r²SCAN+rVV10's, and its conduction-band bottom 0.13 eV above r²SCAN+rVV10's, whose gap is 2.03 eV with the supercell's settings. The 4f electrons of Tb are held in the core, so any band edge, level or trapping that they would bring is left out. Unless it is said below, a deep level stays put while those edges move, so its depth changes by that edge's shift.", "The level (+1/−2) is where those two charges cross, but the charge 0 may be stable between them, since its hole might trap itself in so polar a crystal, and no distortion that would trap it was calculated. The charge of +1 may not be stable at all, since the state at a charge of 0 may lie lower. At the level (−2/−3) the hole is localised on a single Se (one with 1 Al and 4 Sr neighbours). Its energy is taken from the orbital that it empties, in the distorted cell with that orbital filled, since r²SCAN would spread it out, and moves with the valence-band top from r²SCAN to HSE06.", "At a charge of −3, its 6 nearest Se (at first 2.76 to 3.01 Å away) move by 0.1 to 0.6 Å outwards. At a charge of +1, one Se atom nearby moves 2.3 Å, into the empty site, and then has 2 Se at 2.39 to 2.42 Å. At a charge of +2, with one unpaired electron and 84% of the atoms' spin on two Se, one Se atom nearby moves 2.8 Å, into the empty site, and then has 2 Se at 2.41 to 2.48 Å. At a charge of +3, one Se atom nearby moves 3.2 Å, into the empty site, and then has 4 Se at 2.41 to 2.85 Å. At a charge of −2 the defect has the localised hole. 75% of its orbital is on one Se. The Se's bond to Al, of 2.68 Å, lengthens by 1.23 Å, and its 4 bonds to Sr, of 3.05 Å, lengthen by between 0.04 and 0.08 Å. The Se moves 0.72 Å relative to those neighbours.", "At a charge of −1 it or the atoms near it can rearrange, but the best such structure that was found misses being stable by 0.00 eV where it comes nearest: one Se atom nearby moves 1.5 Å towards the site, and then has 1 Se at 2.40 Å, 1 Al at 2.47 Å and 1 Tb at 2.91 Å.", "These energies put the crystal 8 meV per atom above its competing phases of other formulas, which is within the functional's error, so it is taken as level with them, which narrows the chemical potentials' range or fixes them.", "At a charge of −2 the defect can capture an electron from the conduction-band bottom, which frees 0.99 eV. The atoms then move, by 7.9 amu^½ Å in mass-weighted distance, and give 0.63 eV to phonons, so the emission peaks at 0.36 eV. Of that relaxation, 0.25 eV is the correction for the cell's size, mostly for the ions' polarisation beyond it. The motion and its forces are only those within the cell. By the forces that set off that motion, the phonons' mean energy is 18 meV, and so the Huang–Rhys factor is 36. That makes the band 0.25 eV wide at half its height in the cold, and 0.43 eV at 300 K. The two states' parabolas cross 0.05 eV up, which is the classical barrier to capture without light. Any error in HSE06's gap passes into these energies. Stiff modes rule the phonons' mean energy, so the Huang–Rhys factor is a lower bound. By these energies so much of what the capture frees goes to phonons that it would hardly give light, so its peak and width are only for information. In our tests in GaN, this method's emission peaks were 0.15 to 0.9 eV too low.", "At a charge of +3 at least one starting structure didn't settle, or rearranged the whole cell, and is left out. At a charge of −1 or above, the vacancy's holes can bond the anions around it in many ways. So further starting structures brought those anions together, or moved one towards the empty site. The most promising new structures, if any, were also relaxed in r²SCAN+rVV10, and count where it finds them clearly lower. A still lower one isn't ruled out. That near the valence-band top, and at so high a charge, (+3/+2) and (+2/+1) may not lie in the gap at all, given the error of the correction for the cell's size.", "These further numbers aren't settled. A state at a charge of 0 isn't counted, since this method can't put a further, loosely held hole on the same footing as the trapped first one. If it is counted, then by r²SCAN+rVV10's own states, at +3, +2, +1, 0, −1, −2 and −3, without the trapped one, the metastable (0/−1) lies 0.63 eV above the valence-band top, and (+1/−1) lies 0.94 eV above the valence-band top.", "With the Fermi level less than 0.55 eV below the conduction-band bottom its energy is below zero, so it would form until it had pushed the Fermi level back.", "The size correction reaches 1.6 eV, so the energy at a charge of −3 is less sure. The level (+3/+2) lies inside r²SCAN's own valence band, and would leave the gap if it moved with that edge to HSE06's. The level (+2/+1) lies inside r²SCAN's own valence band, and would leave the gap if it moved with that edge to HSE06's. The charge +2 is stable by only 0.01 eV, which is within this method's error, so it may not be stable at all. At a charge of +3 it has in effect become Se on Tb's site beside a vacancy of Se. No barrier to that change was calculated, so a plain vacancy may persist, with other levels. Only the nearest neighbours are listed, so longer bonds may be left out. HSE06 often makes so wide a gap too narrow, by a few tenths of an eV or, in the widest, by over 2 eV, so levels may lie further from one edge or both than is given, and one just inside the true gap may be missed. The edges' error also passes into the formation energies of charged states, and of those with a shallow or localised carrier."]}, "run_times": {"this_property": ["Our DFT code, r²SCAN single point, 2 runs (18 atoms): 32 s (20 k-points) and 84 s (80 k-points) on 4 vCPUs (Intel Xeon).", "Our DFT code, r²SCAN single point with band energies (18 atoms, 20 k-points, bands at 48 k-points): 29 s on 16 vCPUs (Intel Xeon).", "Our DFT code, r²SCAN single point with band energies, 2 runs (18 atoms): 26 s (20 k-points, bands at 9 k-points) and 61 s (81 k-points, bands at 4 k-points) on 4 vCPUs (Intel Xeon).", "Our DFT code, HSE06 single point (18 atoms, 20 k-points): 3.3 min on 16 vCPUs (Intel Xeon).", "Our DFT code, r²SCAN DFPT Γ-point phonons, permittivity and Born charges with their ground state (18 atoms, 40 k-points, 384-point k-mesh for the field's response in a reduced basis): 40 min on 16 vCPUs (Intel Xeon).", "pydefect, finite-size charge corrections, 71 runs: 2 to 5 s each on 4 vCPUs, summing to 3.3 min.", "Its runs, timed or not, include those on the perfect crystal, and any on an element, but not those behind its hull of competing phases."]}}